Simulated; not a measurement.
{"formula": "ZnVP2O7", "space_group": "P2_1/c", "property": "electric field gradients and quadrupole couplings", "method": {"name": "r²SCAN+U (U = 1 eV on V)", "program": "dft", "known_error": "In our tests on 74 crystals, none a known magnet or with a U, 83 quadrupole couplings lay typically 10% from the measured ones, but small ones can be far off, and in four salts with nearly degenerate d orbitals Fe's Mössbauer splittings were mostly 1.6 to 3 times too large."}, "notes": ["The gradients are for atoms at rest. Vzz is the tensor's principal value of largest size. A coupling is the size of eQVzz/h, for the isotope's tabulated quadrupole moment Q (Stone, IAEA, INDC(NDS)-0833, 2021). A site's number counts its element's sites in the structure's order.", "The gradients are those of the magnetic state, whose order, uneven filling of the orbitals or slight distortion can give a site a gradient or an asymmetry that the structure's symmetry forbids. Where it makes a site's atoms differ, the largest is given. An NQR line leaves out the hyperfine field of that order, which would split it.", "The remaining notes are on the crystal's structure and ground state.", "In our tests on oxides, the gap in r²SCAN with a U missed measured ones by 0.5 eV on average, and was about as often too wide as too narrow.", "r²SCAN+U can choose the wrong magnetic order, or give one to a crystal that really has none."], "caution": "The crystal's structure or ground state is in some doubt; see the notes after the results.", "values": {"sites": {"Zn": {"Vzz_1e21_V_per_m2": 6.89, "asymmetry": 0.07, "isotope": "67Zn", "quadrupole_coupling_size_MHz": 20.3, "highest_NQR_line_MHz": 6.09}, "V": {"Vzz_1e21_V_per_m2": -1.64, "asymmetry": 0.64, "Vzz_axis": "towards a neighbouring O", "isotope": "51V", "quadrupole_coupling_size_MHz": 2.07, "highest_NQR_line_MHz": 0.424}, "P1": {"Vzz_1e21_V_per_m2": 4.84, "asymmetry": 0.12}, "P2": {"Vzz_1e21_V_per_m2": 6.04, "asymmetry": 0.26}, "O1": {"Vzz_1e21_V_per_m2": 9.68, "asymmetry": 0.53, "isotope": "17O", "quadrupole_coupling_size_MHz": 5.99, "highest_NQR_line_MHz": 1.71}, "O2": {"Vzz_1e21_V_per_m2": 9.1, "asymmetry": 0.76, "isotope": "17O", "quadrupole_coupling_size_MHz": 5.63, "highest_NQR_line_MHz": 1.55}, "O3": {"Vzz_1e21_V_per_m2": 9.45, "asymmetry": 0.44, "isotope": "17O", "quadrupole_coupling_size_MHz": 5.85, "highest_NQR_line_MHz": 1.69}, "O4": {"Vzz_1e21_V_per_m2": 14.0, "asymmetry": 0.32, "isotope": "17O", "quadrupole_coupling_size_MHz": 8.66, "highest_NQR_line_MHz": 2.55}, "O5": {"Vzz_1e21_V_per_m2": 9.55, "asymmetry": 0.55, "isotope": "17O", "quadrupole_coupling_size_MHz": 5.91, "highest_NQR_line_MHz": 1.68}, "O6": {"Vzz_1e21_V_per_m2": 10.8, "asymmetry": 0.23, "isotope": "17O", "quadrupole_coupling_size_MHz": 6.71, "highest_NQR_line_MHz": 1.99}, "O7": {"Vzz_1e21_V_per_m2": 9.25, "asymmetry": 0.65, "isotope": "17O", "quadrupole_coupling_size_MHz": 5.73, "highest_NQR_line_MHz": 1.61}}}, "structure": {"cell": {"a": 7.031, "b": 8.447, "c": 9.036, "beta": 113}, "sites": [["Zn", "4e", 0.1949, 0.0562, 0.3122], ["V", "4e", 0.2654, 0.0747, 0.8938], ["P", "4e", 0.0312, 0.7199, 0.9679], ["P", "4e", 0.4359, 0.7305, 0.2533], ["O", "4e", 0.0177, 0.0896, 0.6584], ["O", "4e", 0.0507, 0.6171, 0.402], ["O", "4e", 0.1226, 0.2244, 0.4508], ["O", "4e", 0.2487, 0.666, 0.0965], ["O", "4e", 0.3833, 0.2371, 0.3009], ["O", "4e", 0.3798, 0.612, 0.801], ["O", "4e", 0.4719, 0.6009, 0.3784]], "relaxed_in": "r²SCAN+U (U = 1 eV on V)", "starting_structure": "a calculated one from the Materials Project"}, "ground_state": {"method": "r²SCAN+U", "program": "dft", "energy_above_hull_meV_per_atom": 14, "magnetic_order": "antiferromagnetic"}, "notes_on_the_results": {"notes": ["By Löwdin's projections, V's d orbitals hold 3.51 electrons, and dxy + dx²−y² − (dxz + dyz)/2 − dz² is +0.02, with z along the axis of Vzz. These counts move charge from anions to cations, so they compare only between sites with like neighbours, and to about 0.03 electron. A positive imbalance makes Vzz more positive, but uneven p orbitals, which aren't counted, often outweigh it.", "The remaining notes are on the crystal's structure and ground state.", "Learned potentials relaxed some other structures of this formula and put them higher, and DFT didn't calculate them, so one may still be lower."]}, "run_times": {"this_property": ["r²SCAN+U single point with electric field gradients (44 atoms, 72 k-points, spin-polarised): 2.0 min on 16 vCPUs (AMD EPYC).", "r²SCAN+U single point (44 atoms, 72 k-points, spin-polarised): 2.5 min on 16 vCPUs (AMD EPYC).", "Together these used 73 vCPU-minutes."]}}